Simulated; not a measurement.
{"material": "amorphous SiO₂/largely crystalline HfO₂ with an oxide layer of 75% Gd and 25% In", "family": "dipole layers between amorphous silica and largely crystalline hafnia", "design": {"dopant": "Gd", "codopant": "In", "share": 25}, "added_cations_1e14_per_cm2": {"Gd": 5.44, "In": 1.81}, "method": "Learned potentials made this structure. NEP89 quenched the two films, and PET-MAD relaxed them, and then, with every mass set to 25 u, melted the middle of the stack at 5000 K, held it at 3200 K for 4.5 ps, cooled it to 1400 K in 9 ps and then to 100 K, and relaxed it. r²SCAN in VASP at 420 eV (PAW, Γ point, dipole correction) then relaxed it for up to 12 steps, towards 0.12 eV/Å. Atoms tagged 0 stayed where the potentials put them, and those tagged 2 moved as one body. A threshold shift is the vacuum step of a blank, which is the same stack with a layer of HfO₂, less this stack's. The learned potential is poor for open 4f shells, so it melted Y in place of Gd, and only the DFT relaxation tells the two apart. There Gd is trivalent, with its 4f electrons held in the core, so their levels are left out of the gap. Our DFT code has no PAW file of Eu, Gd or Yb with 4f in the core, so VASP calculated these cells. The undoped ones are our DFT code's.", "check_against_measurements": "This method missed its check: for six elements, differences between mean shifts were 0.32 V off, where 0.25 was allowed and predicting no change gives 0.44. That supports a large change's direction, and not its size. The other quantities are unchecked. Measured with Gd alone, in other stacks: about −0.35 V from a cap of unknown dose, though +0.11 V without the gate's silicon overlayer (Caraveo-Frescas et al., Applied Physics Letters, 2012). No measured shift was compared for In.", "limits": "There is no silicon channel, gate metal or fixed charge, and the layer was put at the interface by hand. The potentials have no explicit long-range electrostatics. PET-MAD's energies favour large dipoles more than r²SCAN's do, so it probably exaggerates differences between layers. The slab's free faces can set its gap. The melt's height is fixed by an assumed volume for each oxide, which the added thickness mostly repeats.", "note": "This is one small glass. Its step scatters from glass to glass by 0.6 to 1.2 V, depending on the layer, so only the mean of many is a prediction. A state's shares are of its weight inside VASP's PAW spheres, and another division would give other shares.", "zero_of_the_shifts": "The blank only adds HfO₂ to HfO₂, which should shift nothing, yet its vacuum step lies 0.26 ± 0.05 V from that of the stack with no layer, for an unknown cause. So the zero of these shifts is unsure by about that much, and those from the blank were mostly more negative than the measured ones.", "threshold_shift_of_all_cells_V": {"mean": -0.324, "standard_error": 0.075, "cells": 127, "mean_from_the_stack_with_no_layer": -0.064}, "r2SCAN": {"vacuum_step_hafnia_less_silica_eV": -0.11, "slab_gap_eV": 3.058, "highest_filled_state_shares": {"O": 0.94, "Si": 0.0, "Hf": 0.06, "Gd": 0.0, "In": 0.0}, "lowest_empty_state_shares": {"O": 0.39, "Si": 0.01, "Hf": 0.12, "Gd": 0.09, "In": 0.39}, "threshold_shift_V": -1.41, "largest_force_left_eV_per_angstrom": 0.125, "dopants": {"Gd": {"effective_coordination_number": 5.57, "oxygen_bond_angstrom": 2.304, "share_of_its_oxygens_on_Si": 0.41, "share_of_its_oxygens_on_Hf": 0.63}, "In": {"effective_coordination_number": 4.6, "oxygen_bond_angstrom": 2.134, "share_of_its_oxygens_on_Si": 0.5, "share_of_its_oxygens_on_Hf": 0.5}}, "Si_O_Si_bridges": 43, "oxygens_on_one_Si": 10, "O_O_bonds": 0}, "structure_from_the_learned_potentials": {"cell_angstrom": [10.5, 10.5, 29.0], "elements": "O Si O Si O O O Si O O Si Si O O Si Si O Si O Si O O O O O O Si O O Si Si O Si O O O O O O O O O Si O Si Si Si Si O O O O O O O O Si Si O O O O Si Si O O Si O O O O Si O O Hf O Hf O O O O O O O Hf Hf O Hf O O O O O O O O O O O Hf O Hf O O O Hf Hf O Hf O Hf O O O O Hf O O O O O Hf Hf Hf O Hf O Hf O O O O O Hf Hf O Hf Hf Hf O Hf O Hf O O Gd In O Gd O O Gd In Gd O O O O O Gd O O Gd O", "tags": "10011010111001110001011000111001110010000001100101111000100010110011111012112111111111122212211122222221211122212221212122211111222121122221112211111111111111111111", "positions_angstrom": [[8.296, 7.43, 14.283], [8.084, 5.656, 6.434], [2.458, 1.23, 7.63], [2.377, 1.705, 10.761], [3.876, 6.101, 9.779], [4.621, 7.228, 5.339], [2.418, 2.963, 9.71], [8.967, 0.831, 7.018], [3.562, 5.849, 12.358], [6.019, 7.125, 9.355], [0.473, 1.99, 12.93], [7.81, 8.662, 6.635], [7.625, 8.585, 8.268], [6.169, 6.29, 11.917], [3.196, 6.857, 11.055], [6.227, 8.769, 9.06], [8.011, 5.58, 8.062], [2.859, 3.557, 5.601], [8.404, 7.239, 6.107], [5.075, 5.154, 12.319], [5.014, 1.647, 7.076], [8.352, 6.762, 10.478], [9.832, 2.469, 11.89], [6.356, 9.006, 6.003], [0.539, 3.223, 7.798], [4.599, 8.04, 7.802], [6.123, 2.674, 11.181], [9.423, 4.45, 10.114], [5.277, 4.706, 13.874], [5.016, 5.669, 5.753], [3.93, 6.607, 8.228], [6.603, 8.88, 10.733], [1.224, 7.372, 9.07], [3.318, 3.244, 14.798], [9.648, 1.973, 6.069], [4.716, 5.544, 7.33], [1.167, 0.791, 10.175], [10.43, 6.488, 8.786], [6.643, 5.344, 5.669], [5.637, 10.237, 8.592], [2.336, 6.854, 7.986], [2.965, 3.714, 7.212], [6.07, 1.26, 8.223], [7.502, 3.456, 11.532], [6.82, 7.175, 10.757], [10.417, 3.417, 6.279], [4.815, 8.59, 6.273], [9.925, 9.611, 12.31], [9.85, 0.458, 8.312], [9.757, 9.709, 10.718], [8.469, 9.767, 12.983], [3.718, 0.895, 10.83], [1.633, 6.995, 10.616], [3.967, 4.629, 5.006], [7.546, 1.38, 7.576], [0.984, 8.976, 8.878], [7.594, 8.851, 13.979], [3.644, 0.997, 6.488], [3.87, 9.921, 6.058], [9.304, 4.615, 6.049], [5.028, 3.884, 11.329], [1.226, 3.705, 5.297], [9.054, 5.81, 9.32], [9.069, 3.882, 11.608], [8.76, 9.914, 6.23], [3.258, 1.998, 5.241], [0.19, 10.247, 9.482], [3.785, 8.292, 11.322], [6.103, 2.079, 9.652], [6.076, 8.831, 13.474], [0.215, 8.299, 12.868], [2.073, 2.758, 8.164], [1.558, 5.884, 18.746], [3.207, 9.164, 22.173], [7.383, 0.793, 16.758], [8.492, 2.513, 20.352], [1.455, 8.05, 22.458], [6.744, 0.102, 19.024], [1.36, 7.96, 20.352], [4.671, 7.233, 15.711], [7.293, 2.483, 17.954], [5.01, 8.222, 20.332], [0.909, 0.832, 18.954], [1.436, 0.255, 16.113], [2.874, 1.419, 19.716], [3.07, 4.634, 18.266], [3.355, 10.07, 19.306], [10.206, 0.137, 23.561], [8.454, 4.234, 23.987], [4.953, 4.234, 23.994], [9.907, 5.79, 15.886], [8.457, 1.429, 23.936], [1.457, 9.488, 23.985], [2.074, 4.845, 16.523], [7.374, 5.685, 16.884], [9.724, 4.774, 19.416], [10.205, 9.164, 22.172], [8.454, 9.486, 23.987], [4.955, 6.677, 23.937], [3.207, 5.384, 23.563], [10.202, 1.387, 21.976], [3.207, 0.134, 23.564], [1.452, 6.678, 23.93], [8.517, 7.874, 20.293], [1.451, 1.43, 23.933], [0.522, 9.835, 17.601], [10.277, 6.598, 19.859], [9.081, 10.271, 17.358], [6.705, 0.135, 23.563], [3.208, 3.914, 22.172], [8.454, 2.799, 22.461], [7.517, 2.274, 15.39], [6.701, 3.915, 22.173], [3.207, 1.388, 21.981], [4.956, 9.485, 23.99], [6.683, 1.917, 19.778], [6.7, 6.638, 21.981], [3.602, 9.981, 13.96], [6.703, 9.166, 22.171], [6.633, 8.043, 17.913], [10.205, 6.637, 21.977], [8.454, 8.05, 22.461], [6.704, 5.383, 23.565], [1.057, 6.707, 16.773], [4.546, 4.725, 16.718], [3.104, 8.093, 19.429], [0.159, 8.41, 15.846], [3.487, 5.221, 14.963], [1.458, 4.236, 23.987], [3.206, 6.638, 21.979], [4.959, 1.428, 23.939], [4.212, 6.298, 18.762], [8.456, 6.676, 23.931], [5.583, 6.385, 17.251], [10.267, 2.814, 19.423], [10.206, 3.912, 22.172], [4.955, 8.047, 22.462], [1.457, 2.799, 22.459], [10.206, 5.384, 23.56], [2.986, 2.633, 18.075], [6.798, 8.737, 19.744], [4.81, 2.46, 20.191], [4.954, 2.797, 22.464], [6.704, 1.389, 21.979], [1.902, 6.672, 14.746], [1.61, 9.268, 14.421], [10.171, 6.472, 13.834], [7.408, 9.459, 15.508], [5.399, 2.385, 14.499], [1.919, 2.249, 12.234], [0.345, 2.592, 14.394], [1.631, 2.44, 16.114], [5.009, 9.26, 15.281], [8.612, 3.935, 16.461], [5.451, 0.651, 16.047], [10.122, 7.619, 18.125], [1.557, 2.983, 20.32], [2.195, 8.306, 17.586], [0.374, 0.291, 13.008], [4.809, 10.008, 11.992], [5.845, 1.643, 12.436], [9.431, 4.929, 12.77], [8.548, 7.716, 16.562], [10.301, 2.931, 17.427]]}, "structure_after_r2SCAN": {"cell_angstrom": [10.5, 10.5, 29.0], "elements": "O Si O Si O O O Si O O Si Si O O Si Si O Si O Si O O O O O O Si O O Si Si O Si O O O O O O O O O Si O Si Si Si Si O O O O O O O O Si Si O O O O Si Si O O Si O O O O Si O O Hf O Hf O O O O O O O Hf Hf O Hf O O O O O O O O O O O Hf O Hf O O O Hf Hf O Hf O Hf O O O O Hf O O O O O Hf Hf Hf O Hf O Hf O O O O O Hf Hf O Hf Hf Hf O Hf O Hf O O Gd In O Gd O O Gd In Gd O O O O O Gd O O Gd O", "tags": "10011010111001110001011000111001110010000001100101111000100010110011111012112111111111122212211122222221211122212221212122211111222121122221112211111111111111111111", "positions_angstrom": [[8.32, 7.426, 14.148], [8.084, 5.656, 6.434], [2.458, 1.23, 7.63], [2.327, 1.761, 10.782], [3.885, 6.193, 9.804], [4.621, 7.228, 5.339], [2.39, 2.997, 9.708], [8.967, 0.831, 7.018], [3.531, 5.802, 12.338], [6.031, 7.086, 9.3], [0.36, 2.018, 12.918], [7.81, 8.662, 6.635], [7.625, 8.585, 8.268], [6.119, 6.258, 11.875], [3.154, 6.867, 11.1], [6.214, 8.745, 9.034], [8.011, 5.58, 8.062], [2.859, 3.557, 5.601], [8.404, 7.239, 6.107], [5.044, 5.107, 12.289], [5.014, 1.647, 7.076], [8.337, 6.736, 10.472], [9.731, 2.448, 11.844], [6.356, 9.006, 6.003], [0.539, 3.223, 7.798], [4.599, 8.04, 7.802], [6.112, 2.698, 11.141], [9.451, 4.445, 10.085], [5.26, 4.634, 13.824], [5.016, 5.669, 5.753], [3.93, 6.607, 8.228], [6.565, 8.829, 10.705], [1.219, 7.372, 9.068], [3.228, 3.252, 14.713], [9.648, 1.973, 6.069], [4.716, 5.544, 7.33], [1.173, 0.805, 10.154], [10.43, 6.488, 8.786], [6.643, 5.344, 5.669], [5.637, 10.237, 8.592], [2.336, 6.854, 7.986], [2.965, 3.714, 7.212], [6.07, 1.26, 8.223], [7.456, 3.553, 11.442], [6.794, 7.127, 10.726], [10.417, 3.417, 6.279], [4.815, 8.59, 6.273], [9.896, 9.639, 12.264], [9.85, 0.458, 8.312], [9.729, 9.742, 10.673], [8.419, 9.771, 12.883], [3.678, 0.972, 10.877], [1.605, 6.967, 10.608], [3.967, 4.629, 5.006], [7.546, 1.38, 7.576], [0.984, 8.976, 8.878], [7.577, 8.83, 13.883], [3.644, 0.997, 6.488], [3.87, 9.921, 6.058], [9.304, 4.615, 6.049], [4.972, 3.865, 11.266], [1.226, 3.705, 5.297], [9.059, 5.806, 9.314], [9.036, 3.894, 11.569], [8.76, 9.914, 6.23], [3.258, 1.998, 5.241], [0.195, 10.258, 9.473], [3.636, 8.317, 11.499], [6.094, 2.092, 9.622], [6.046, 8.753, 13.427], [0.228, 8.336, 12.762], [2.073, 2.758, 8.164], [1.688, 6.072, 18.654], [3.245, 9.343, 21.926], [7.42, 0.794, 16.641], [8.491, 2.712, 20.124], [1.492, 8.228, 22.212], [6.847, 0.186, 18.871], [1.384, 8.172, 20.121], [4.672, 7.188, 15.608], [7.321, 2.538, 17.727], [5.019, 8.364, 20.112], [0.956, 0.989, 18.686], [1.473, 0.265, 15.931], [2.895, 1.494, 19.499], [3.125, 4.679, 18.211], [3.317, 10.135, 19.094], [10.243, 0.316, 23.315], [8.492, 4.413, 23.741], [4.991, 4.412, 23.748], [9.984, 5.851, 15.764], [8.494, 1.607, 23.69], [1.495, 9.667, 23.738], [2.126, 4.921, 16.476], [7.425, 5.675, 16.697], [9.852, 4.94, 19.252], [10.242, 9.343, 21.925], [8.492, 9.665, 23.741], [4.992, 6.856, 23.691], [3.244, 5.563, 23.317], [10.24, 1.566, 21.73], [3.245, 0.312, 23.317], [1.49, 6.857, 23.684], [8.569, 8.013, 20.056], [1.489, 1.608, 23.687], [0.583, 9.873, 17.45], [10.348, 6.768, 19.676], [9.169, 10.311, 17.178], [6.743, 0.314, 23.317], [3.245, 4.093, 21.926], [8.491, 2.977, 22.215], [7.452, 2.157, 15.182], [6.739, 4.094, 21.927], [3.244, 1.566, 21.735], [4.993, 9.664, 23.744], [6.714, 2.035, 19.55], [6.737, 6.817, 21.735], [3.789, 10.255, 13.952], [6.74, 9.345, 21.925], [6.62, 8.061, 17.737], [10.242, 6.815, 21.73], [8.491, 8.228, 22.214], [6.741, 5.562, 23.319], [1.143, 6.771, 16.629], [4.578, 4.702, 16.632], [3.144, 8.123, 19.224], [0.239, 8.448, 15.663], [3.501, 5.202, 14.893], [1.496, 4.415, 23.74], [3.244, 6.816, 21.733], [4.996, 1.607, 23.693], [4.307, 6.305, 18.649], [8.494, 6.854, 23.685], [5.64, 6.339, 17.114], [10.279, 2.989, 19.253], [10.244, 4.091, 21.926], [4.993, 8.226, 22.216], [1.494, 2.977, 22.213], [10.244, 5.563, 23.314], [3.07, 2.681, 17.884], [6.82, 8.817, 19.534], [4.856, 2.621, 19.961], [4.992, 2.976, 22.217], [6.741, 1.568, 21.733], [1.96, 6.679, 14.606], [1.739, 9.289, 14.267], [10.227, 6.511, 13.729], [7.431, 9.462, 15.397], [5.235, 2.186, 14.458], [1.808, 2.315, 12.228], [0.165, 2.638, 14.373], [1.589, 2.452, 16.08], [5.048, 9.229, 15.285], [8.633, 3.914, 16.063], [5.465, 0.579, 16.132], [10.246, 7.76, 17.94], [1.625, 3.137, 20.069], [2.324, 8.355, 17.343], [0.329, 0.323, 12.969], [4.867, 10.04, 11.929], [5.897, 1.639, 12.362], [9.42, 4.912, 12.751], [8.593, 7.718, 16.442], [10.256, 3.077, 17.279]]}, "run_times": ["melt and quench of 2 cells with the learned potential PET-MAD, 64 runs (164 atoms): 2,525 to 8,018 s each on 4 vCPUs (AMD EPYC, Intel Xeon).", "r²SCAN relaxation in VASP, 128 runs (164 atoms): 1,011 to 12,956 s each on 16 vCPUs (AMD EPYC, Intel Xeon).", "HSE06 single point in VASP, 4 runs (164 atoms): 1,352 to 2,880 s each on 16 vCPUs (AMD EPYC)."]}